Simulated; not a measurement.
{"formula": "CdSiP2", "space_group": "I-42d", "property": "the elastic constants, and the bulk, shear and Young's moduli", "method": {"name": "small strains, starting from the crystal as relaxed in optB86b-vdW", "program": "VASP 6.6.1", "run_in": "optB86b-vdW", "as_run": ["VASP strained the relaxed crystal, in optB86b-vdW."], "in_general": "The cell is strained slightly along each independent direction, its atoms are relaxed, and the elastic constants are read from the stresses, in the ground state's own method and magnetic order. The moduli are Hill's means for a dense polycrystal at 0 K. They say how a perfect crystal gives at first, and nothing of when it yields or breaks. Our DFT code, VASP or ABINIT gives the forces and stresses, and our own scripts fit the constants to them. Outside our DFT code they also relax the atoms, and they correct VASP's stress for its cutoff."}, "notes": ["VASP strained the relaxed crystal, in optB86b-vdW."], "values": {"bulk_modulus_in_GPa": 79, "shear_modulus_in_GPa": 39, "Young's_modulus_in_GPa": 100}, "structure": {"cell": {"a": 5.689, "c": 10.527}, "sites": [["Cd", "4a", 0, 0, 0], ["Si", "4b", 0, 0, 0.5], ["P", "8d", 0.294, 0.25, 0.125]], "relaxed_in": "optB86b-vdW", "starting_structure": "a calculated one from the Open Quantum Materials Database"}, "notes_on_the_results": {"notes": ["Elastic constants in GPa (atoms relaxed under strains of about 1%, x along a and y in the plane of a and b): C₁₁ = 118, C₁₂ = 57.6, C₁₃ = 63.7, C₃₃ = 103, C₄₄ = 52.8, C₆₆ = 49.9.", "A polycrystal, by Hill's mean: bulk modulus 78.8 GPa, shear modulus 38.8 GPa, Young's modulus 100 GPa, Poisson's ratio 0.29."]}, "run_times": {"this_calculation": ["The learned potential PET-OMat, finite-difference Hessian to precondition DFT's relaxation, 5 runs (8 atoms): 8 to 9 s each on 4 vCPUs (AMD EPYC), summing to 41 s.", "VASP, optB86b-vdW relaxation in a fixed cell for the elastic constants, 5 runs (8 atoms, 5×5×5 k-mesh): from 43 s (2 steps) to 2.9 min (3 steps) on 16 vCPUs, summing to 8.1 min.", "Together these used 2.2 vCPU-hours."]}}